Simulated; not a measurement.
{"formula": "Mg2TiO4", "space_group": "P4_122", "property": "band gap", "method": {"name": "HSE06, without phonons or spin–orbit coupling, but for the values that name the coupling", "program": "dft", "known_error": "In our tests on 35 oxides of early transition metals to which it gave over 4 eV, HSE06's gap was always wider than the measured one, mostly an edge of absorption, by 1.0 eV on average."}, "values": {"band_gap_eV": 5.23, "gap_type": "direct", "valence_top_at": "Γ", "conduction_bottom_at": "Γ", "least_direct_gap_eV": 5.23, "band_gap_with_spin_orbit_eV": 5.22}, "structure": {"cell": {"a": 5.978, "c": 8.395}, "sites": [["Mg", "4a", 0, 0.2484, 0], ["Mg", "4c", 0.2521, 0.2521, 0.375], ["Ti", "4b", 0.5, 0.2365, 0], ["O", "8d", 0.0265, 0.2627, 0.7523], ["O", "8d", 0.2607, 0.4831, 0.9834]], "relaxed_in": "r²SCAN", "starting_structure": "a calculated one from the Materials Cloud three-dimensional crystals database, as copied in the data set Massive Atomic Diversity"}, "ground_state": {"method": "r²SCAN", "program": "dft", "energy_above_hull_meV_per_atom": 5, "band_gap_eV": 3.97, "magnetic_order": "none"}, "notes_on_the_results": {"notes": ["The gap with spin–orbit coupling is HSE06's, less the 0.01 eV that the coupling takes from the gap in r²SCAN on this structure."]}, "run_times": {"this_property": ["HSE06 single point (28 atoms, 32 k-points): 30 s on 16 vCPUs (AMD EPYC).", "r²SCAN+SOC single point with band energies (28 atoms, 36 k-points, with a search for the band edges): 7.0 min on 16 vCPUs (Intel Xeon).", "Together these used 2.0 vCPU-hours.", "Of these, the runs added for a study of the band edges with spin–orbit coupling used 1.9 vCPU-hours."]}}